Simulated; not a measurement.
{"formula": "BaSr2GaO4F", "space_group": "I4/mcm", "property": "point defect", "of": {"defect": "interstitial H"}, "method": {"name": "r²SCAN supercell at one k-point, searched from several starting structures in PBEsol, relaxed in VASP, given its energies by single points in our DFT code, corrected for its size, and set against HSE06's band edges", "program": "VASP 6.6.1 for the supercells' structures, with our DFT code for their energies, our DFT code for the band edges and the permittivity, and pydefect 0.10.1 for the correction", "known_error": "Hydrogen's levels were 0.07 eV from measured ones on average in eight semiconductors, though in wide gaps it came out deep where a shallow state is also seen; formation energies were 0.5 eV off for Schottky and Frenkel pairs, nearly all in halides, and a like calculation of neutral oxygen vacancies was 0.8 eV off. All those tests but the oxygen vacancies' had VASP's energies for the supercells, and not our DFT code's. The cells weren't relaxed again in our DFT code, which would usually change the energies only slightly."}, "notes": ["Charges from +1 to −1 were calculated, in a supercell of 72 atoms whose images lie 9.8 Å apart. There, at one mean-value k-point, away from Γ, VASP relaxed ten defect structures with PBEsol, and then, with r²SCAN, the best at each charge that the defect held. A relaxation stops, often at its first step in the second functional, once it is predicted to gain under 4 meV more in the first or 8 meV in the second, and that gain is counted. One that runs out of steps may have up to 50 meV left. The size correction (after Kumagai and Oba) uses a static permittivity of 13.5 to 14.7 by axis.", "Only its likeliest places were calculated, so a lower one may have been missed. Only the nearest neighbours are listed, so longer bonds may be left out. HSE06 often makes so wide a gap too narrow, by a few tenths of an eV or, in the widest, by over 2 eV, so levels may lie further from one edge or both than is given, and one just inside the true gap may be missed. The edges' error also passes into the formation energies of charged states, and of those with a shallow or localised carrier.", "The remaining notes are on the crystal's structure and ground state.", "The gap in r²SCAN is typically 20 to 30% too narrow, by our tests."], "caution": "Some of these results are doubtful; see the notes after them.", "values": {"host_band_gap_eV": 5.73, "stable_charges": [1, -1], "transition_levels": [{"charges": "+1/-1", "above_valence_band_eV": 4.16, "below_conduction_band_eV": 1.57}], "formation_energy_with_fermi_level_at_valence_band_top_eV": {"+1": -2.1, "-1": 6.22}, "formation_energy_with_fermi_level_in_mid_gap_eV": 0.77, "growth_for_these_energies": {"favours_the_defect": "most", "chemical_potentials_from_elements_at_0_K_eV": {"H": -0.71}, "in_equilibrium_with": ["H₂ gas at 1000 K and 1 bar"]}}, "structure": {"cell": {"a": 6.904, "c": 11.427}, "sites": [["Ba", "4a", 0, 0, 0.25], ["Sr", "8h", 0.1676, 0.6676, 0], ["Ga", "4b", 0, 0.5, 0.25], ["O", "16l", 0.1432, 0.6432, 0.3577], ["F", "4c", 0, 0, 0]], "relaxed_in": "r²SCAN", "starting_structure": "a calculated one from the Materials Cloud three-dimensional crystals database, as copied in the data set Massive Atomic Diversity"}, "ground_state": {"method": "r²SCAN", "program": "our DFT code", "energy_above_hull_meV_per_atom": 0, "magnetic_order": "none"}, "notes_on_the_results": {"notes": ["Aligned by the mean electrostatic potential, HSE06's valence-band top lies 0.79 eV below r²SCAN's, and its conduction-band bottom 0.20 eV above r²SCAN's, whose gap is 4.75 eV with the supercell's settings. Unless it is said below, a deep level stays put while those edges move, so its depth changes by that edge's shift.", "The formation energies and levels are from single points in our DFT code with r²SCAN, at the same k-point, on the structures that VASP relaxed: the perfect cell's and the defect's at charges of +1, 0 and −1, and also as the trapped electron distorts it. The elements' energies are our DFT code's too, as the chemical potentials are. The structures, the spins and the orbitals that decide which states count are VASP's. So are r²SCAN's own gap and band edges above.", "The level (+1/−1) takes more than one electron at once (negative U), and there the charge 0 lies 0.52 eV higher with its electron self-trapped (and its self-interaction taken out).", "At a charge of +1, it has 1 O at 1.06 Å. At a charge of −1, it has 1 Ga at 1.63 Å and 1 Sr at 2.17 Å.", "These further numbers aren't settled. The distortion that traps the electron costs 2.16 eV, so that its light would peak at 2.52 eV.", "With the Fermi level at the valence-band top, the formation energy is 2.58 eV at a charge of 0. By these runs that charge is never stable.", "H₂ is taken as no richer than at 1000 K and 1 bar, and all else is at 0 K. Steam and hydrogen's other gaseous compounds are counted only as solids at 0 K, so in a crystal that hydrogen reduces easily the true formation energy is higher. With the Fermi level less than 2.10 eV above the valence-band top its energy is below zero, so it would form until it had pushed the Fermi level back."]}, "run_times": {"this_property": ["Our DFT code, r²SCAN single point, 6 runs: from 5 s (18 atoms, 32 k-points) to 88 s (73 atoms, 1 k-point, spin-polarised) on 4 vCPUs (Intel Xeon), summing to 4.3 min.", "Our DFT code, HSE06 single point with band energies (18 atoms, 3×3×3 k-mesh, bands at 1 k-point): 40 s on 16 vCPUs (AMD EPYC).", "Our DFT code, r²SCAN single point with band energies, 2 runs (18 atoms, 75 k-points): 12 s (bands at 4 k-points) and 25 s (bands at 14 k-points) on 4 vCPUs.", "Our DFT code, r²SCAN DFPT Γ-point phonons, permittivity and Born charges with their ground state (18 atoms, 32 k-points, further k-points of its own for the field's response): 28 s on 16 vCPUs (AMD EPYC).", "pydefect, finite-size charge corrections, 17 runs: 2 to 5 s each on 4 vCPUs, summing to 39 s.", "Its runs, timed or not, include those on the perfect crystal, and any on an element, but not those behind its hull of competing phases."]}}